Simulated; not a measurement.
{"formula": "AmAtF", "space_group": "P4/nmm", "property": "relaxed structure and formation energy", "method": {"name": "r²SCAN+rVV10", "program": "dft", "known_error": "On compounds of Pa to Cm in our tests, with or without rVV10, it missed over 50 measured formation enthalpies by 0.07 to 0.08 eV per atom and 147 volumes by 2.2% on average."}, "notes": ["DFT took every step of the relaxation. No distortion of lower symmetry was looked for, except any that an order of spins or orbitals brings, so the crystal may be unstable against one.", "The values with spin–orbit coupling rest on a further run, with no atom moved and the spins started along c. All the others leave it out. With Pa to Cm we haven't tested the coupling's effect on the formation energy against measurement, and it can differ much between functionals and between programs.", "The hull is built from a list of measured and predicted phases of these elements, in the same method. Most of those were relaxed by a learned potential and then loosely by DFT, which in a few left the potential's cell as it was.", "The density takes Am's mass number as 243.", "Our list of phases has no other structure of this formula, so none was compared.", "Nearly all the compounds of Am and At from which the hull is built are copies of like elements' compounds, so a missing competing phase is likelier than usual.", "Spin–orbit coupling, left out unless a result names it, is strong in At. In our r²SCAN tests it raised four astatides' formation energies by 0.2 eV per At atom, lowered KAtF₄'s by as much, and narrowed the astatides' gaps by up to 0.9 eV.", "A partly filled 5f shell has several states in r²SCAN, and a calculation can end in one that is up to 0.1 eV per atom above the lowest, with another gap and another ranking of the magnetic orders. In our tests against measurement, r²SCAN bound trivalent americium too weakly, by about 0.8 eV for each Am atom, and tetravalent by 0.4. So it can make americium divalent where it really isn't.", "The moments on americium are the spins alone, without the orbital moment. In trivalent americium, the usual kind, the orbital moment cancels the spin, so americium may really have no moment.", "Its two gaps alone don't show whether spin–orbit coupling has inverted the bands.", "With spin–orbit coupling a gap in r²SCAN+rVV10 is usually too narrow, unless the bands are inverted, so it needn't be nearer the real one than the gap without.", "r²SCAN+rVV10 can choose the wrong magnetic order, or give one to a crystal that really has none."], "structure": {"origin_choice": 2, "cell": {"a": 4.239, "c": 9.155}, "sites": [["Am", "2c", 0.25, 0.25, 0.1511], ["At", "2c", 0.25, 0.25, 0.6676], ["F", "2a", 0.75, 0.25, 0]], "relaxed_in": "r²SCAN+rVV10", "before_relaxation": {"source": "a guess, made by putting other elements into another crystal's structure, with its cell estimated from like compounds, by learned potentials and a fit to DFT's volumes", "left_out_as_compressed": true, "compared_with": "the relaxed cell, which is over 3% larger"}}, "values": {"formation_energy_eV_per_atom": -2.656, "energy_above_hull_meV_per_atom": 0, "band_gap_eV": 0.86, "gap_is_direct": false, "least_direct_gap_eV": 0.88, "density_g_per_cm3": 9.53, "volume_Å3_per_atom": 27.42, "magnetic_order": "antiferromagnetic", "kind_of_order_is_decided_in_this_method": true, "net_moment_μB_per_formula_unit": 0.0, "formation_energy_with_spin_orbit_eV_per_atom": -2.506, "band_gap_with_spin_orbit_eV": 0.24, "dimensions_of_bonding": 2, "is_polar": false, "nearest_neighbours_Å": {"Am–F": 2.53, "Am–At": 3.43}, "neighbours": {"Am": "4 F at 2.53 Å and 4 At at 3.43 Å [AmF₄At₄ square antiprism]", "At": "4 Am at 3.43 Å", "F": "4 Am at 2.53 Å"}, "lowest_mixture_of_other_formulas": [{"formula": "AmF2", "space_group": "Pnma", "share_of_atoms": 0.5, "formation_energy_eV_per_atom": -3.817, "structure_is_by_analogy": true}, {"formula": "AmAt2", "space_group": "P-3m1", "share_of_atoms": 0.5, "formation_energy_eV_per_atom": -1.354, "structure_is_by_analogy": true}], "energy_above_that_mixture_meV_per_atom": -70}, "notes_on_the_results": {"notes": ["Through its 4 F, Am shares edges with 4 Am, and corners with 4 Am (Am–F–Am 114°). That count leaves out At.", "The strongest bonds, judged by their lengths, form layers, and the shortest contact between those is At–At at 4.29 Å.", "The formation energy is relative to double hcp Am (antiferromagnetic in r²SCAN+rVV10, unlike the real metal), solid At₂ (a calculated form, as the solid has never been made) and F₂ molecules.", "The relaxed crystal is itself among the listed phases, one built by analogy with a form of SrIF.", "Astatine and americium have no stable isotopes, so this crystal is radioactive.", "Its gap is called direct or indirect in the zone of the magnetic cell, which is twice as large as the crystal's primitive cell and folds its bands. r²SCAN puts the filled 5f levels of americium too high and the empty ones too low, so the real gap may be much wider than r²SCAN's."]}, "run_times": {"relaxation_and_ground_state": ["r²SCAN+rVV10 single point, 8 runs (spin-polarised): from 19 s (6 atoms, 100 k-points, light settings) to 67 s (6 atoms, 256 k-points) on 4 vCPUs (Intel Xeon), summing to 4.8 min.", "r²SCAN+rVV10 single point (12 atoms, 64 k-points, spin-polarised, light settings): 20 s on 16 vCPUs (Intel Xeon).", "r²SCAN+rVV10 relaxation, 3 runs (spin-polarised): from 24 s (6 atoms, 256 k-points, 2 steps) to 2.0 min (6 atoms, 128 k-points, 19 steps) on 16 vCPUs (Intel Xeon), summing to 4.0 min.", "r²SCAN+rVV10 single point with band energies, 3 runs (12 atoms, spin-polarised): from 23 s (36 k-points, bands at 15 k-points) to 78 s (128 k-points, bands at 108 k-points) on 16 vCPUs (Intel Xeon), summing to 2.2 min.", "r²SCAN+rVV10+SOC single point with band energies, 2 runs (12 atoms, 36 k-points): 3.5 min (bands at 15 k-points) and 16 min (with a search for the band edges over many further k-points) on 16 vCPUs (Intel Xeon).", "Together these used 7.3 vCPU-hours."]}}